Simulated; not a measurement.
{"formula": "Ba2Pd5Cu5", "space_group": "Pmmm", "property": "optical response and colour of a metal", "method": {"name": "r²SCAN", "program": "dft", "known_error": "In our tests on 21 metals, its reflectance near 633 nm missed the measured one by 4 percentage points in the median, but by 19 to 28 in copper, TiN and AuAl₂, and in an earlier test by 38 in VN."}, "notes": ["The spectrum is that of independent particles, without local fields or spin–orbit coupling. The free electrons' damping isn't calculated, but taken as 0.1 eV. The transitions between bands are smeared by 0.1 eV, and their lifetimes, which would smooth peaks and dips, are left out.", "A reflectance is a flat surface's at normal incidence, and the colour is that of its mirror reflection in daylight. They and ε are means over polarisations. The film is free-standing and has that mean ε, and the sunlight is AM1.5G. The sphere is far smaller than the wavelength, and a value for a range is a mean over photon energy.", "r²SCAN puts the filled d bands of Cu too high, so any transitions from them begin too low, in a true metal by some tenths of an eV.", "The lowest plasmon is taken as the first energy at which ε₁ rises through zero with an ε₂ under 2, or under 5 if that zero is sharp."], "structure": {"cell": {"a": 4.242, "b": 5.306, "c": 9.534}, "sites": [["Ba", "1a", 0, 0, 0], ["Ba", "1g", 0, 0.5, 0.5], ["Pd", "1d", 0.5, 0, 0.5], ["Pd", "2q", 0, 0, 0.3162], ["Pd", "2r", 0, 0.5, 0.165], ["Cu", "1f", 0.5, 0.5, 0], ["Cu", "4v", 0.5, 0.2525, 0.2462]], "relaxed_in": "r²SCAN", "starting_structure": "a calculated one from the Alexandria database"}, "values": {"unscreened_plasma_energy_of_free_electrons_eV": 4.21, "least_unscreened_plasma_energy_over_polarisations_eV": 3.95, "polarisation_of_plasmon_and_onset": "none, as they are those of the mean ε", "lowest_plasmon_eV": null, "interband_onset_eV": null, "reflectance_percent": {"450 nm": 49, "550 nm": 51, "633 nm": 51, "650 nm": 52}, "permittivity_at_633_nm": {"ε1": -0.46, "ε2": 16}, "interband_ε2": {"0.5 eV": 12, "0.75 eV": 16, "1 eV": 20, "1.25 eV": 24, "1.5 eV": 23, "2 eV": 16, "3 eV": 12, "5 eV": 5.0}, "plasmonic_quality_−ε1/ε2_at_633_nm": 0.03, "colour_CIELAB": {"L*": 76, "a*": 0, "b*": 1, "C*": 1}, "sunlight_absorbed_by_an_opaque_piece_percent": 46, "daylight_through_a_10_nm_film_percent": 29, "width_of_hyperbolic_range_eV": 0.0, "absorption_of_a_small_sphere_in_water_um2_per_um3": {"400 to 700 nm": 18, "700 to 1350 nm": 6.3}, "mean_interband_ε2_from_800_to_2500_nm": 20}, "ground_state": {"method": "r²SCAN", "program": "dft", "energy_above_hull_meV_per_atom": 73, "magnetic_order": "none"}, "notes_on_the_results": {"notes": ["The free electrons' plasma energy is 4.21 eV (4.4 along a, 4.3 along b and 3.9 along c). The mean ε₁ first rises through zero at 0.86 eV, but with an ε₂ of 22 that is too damped to count as a plasmon. The mean ε has no plasmon up to 24 eV. By axis, the lowest plasmons are: 6.65 eV (a zero at 0.79 eV is too damped) along a, none under 8 eV (a zero at 1.25 eV is too damped) along b and none under 8 eV (a zero at 0.85 eV is too damped) along c.", "Up to 8 eV, the mean ε₂ of the transitions between bands has a local peak of 24 at 1.4 eV. It is already over 1 at 0.3 eV, the lowest energy that is looked at, so no onset is given.", "At 633 nm, by axis, ε is −7.7 + 18i along a, 2.7 + 14i along b and 3.5 + 16i along c. Depending on the polarisation, it reflects 62% along a, 45% along b and 47% along c, a contrast of 17 points.", "The absorption of a small sphere of it in water has no strong, clear peak between 0.5 and 5 eV, but rises to 96 μm² per μm³ by 5 eV. The sphere's plasmon needs ε₁ near −3.5 and a small ε₂.", "From 1.42 eV to 3.02 eV, ε₁ is negative for one polarisation and positive for another, and that is the widest of several such stretches. But to count as hyperbolic it has to be larger in size than ε₂ in both, and no such range is 0.05 eV wide. Within that stretch it comes nearest at 1.84 eV, where ε is −9.6 + 21i along a, 2.7 + 15i along b and 3.8 + 16i along c."]}, "run_times": {"this_property": ["r²SCAN single point with independent-particle optics (12 atoms, 280 k-points, 140-point k-mesh for the optics, 203 bands, k·p interpolation between the k-points): 6.3 min on 4 vCPUs (Intel Xeon)."]}}